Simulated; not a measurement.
{"formula": "MnNiRhZn", "space_group": "F-43m", "property": "orbital make-up of the electronic states", "method": {"name": "r²SCAN, with Löwdin's projections of the states", "program": "our DFT code", "known_error": "In our tests on 61 crystals, our DFT code and VASP agreed within 0.05 eV on a centre and 1 point on a share nine times in ten, but another choice of orbitals often changes a share by 10 to 60% of itself, and typically moves a centre by 0.1 eV, or by 0.3 for an early metal's d and 0.7 for a metal's p."}, "notes": ["Our DFT code projects the states on free atoms' orbitals, made orthogonal by Löwdin's method, and our own script averages over energy, so counts and shares are approximate.", "A shell's centre is the mean energy of the middle 80% of its filled states, over all its element's atoms, and its marks are the means around their 10% and 90% points. Its count includes its share of the bonds, so a formally empty shell has one too.", "In our tests against measurement (in arXiv:1505.05245 and arXiv:2007.11150), r²SCAN put the d states of Zn and Cd 1.6 to 3.2 eV too high.", "Energies are from the Fermi level, and states are counted down to −12 eV, or −17 for Zn 3d. A shell may have gaps between its marks, so its centre is a mean and needn't be a level. Weight in a distant band can pull a mark far out, and the centre too.", "Densities of states are of both spins, and are converged to about 5%, except beside narrow peaks and in dips. Those at the Fermi level are averaged over about 0.1 eV, so beside a steep edge they take in its tail.", "The rest of the states lies in shells that aren't named, such as most elements' outer s, or in no orbital, as between the atoms. Most metals' empty p shells aren't projected on, so their neighbours' counts and shares take in part of that weight.", "The remaining notes are on the crystal's structure and ground state.", "r²SCAN can give a metal moments that are too large, or that the real one lacks, and can choose the wrong order."], "values": {"filled_shells": {"Mn 3d": {"electrons_per_atom": 5.6, "centre_eV": -2.52, "lower_mark_eV": -4.3, "upper_mark_eV": -0.7}, "Ni 3d": {"electrons_per_atom": 8.9, "centre_eV": -1.76, "lower_mark_eV": -3.4, "upper_mark_eV": -0.8}, "Rh 4d": {"electrons_per_atom": 8.7, "centre_eV": -2.45, "lower_mark_eV": -4.8, "upper_mark_eV": -0.7}, "Zn 3d": {"electrons_per_atom": 10.0, "centre_eV": -6.94, "lower_mark_eV": -7.1, "upper_mark_eV": -6.2}}, "states_at_the_fermi_level_per_eV_per_atom": 0.35, "mean_states_per_eV_per_atom_in_ranges_from_the_fermi_level": {"−1.5 to 0 eV": 1.45, "−0.3 to 0 eV": 0.42, "0 to 0.3 eV": 0.26, "0 to 1.5 eV": 0.37}, "shares_at_the_fermi_level_percent": {"Mn 3d": 27, "Rh 4d": 27, "Ni 3d": 19, "Zn 3d": 1, "the rest": 26}, "states_at_the_fermi_level_per_eV_per_atom_of_its_element": {"Mn 3d": 0.38, "Ni 3d": 0.27, "Rh 4d": 0.37, "Zn 3d": 0.011}}, "structure": {"cell": {"a": 5.896}, "sites": [["Mn", "4a", 0, 0, 0], ["Ni", "4c", 0.25, 0.25, 0.25], ["Rh", "4d", 0.75, 0.75, 0.75], ["Zn", "4b", 0.5, 0.5, 0.5]], "relaxed_in": "r²SCAN", "starting_structure": "a calculated one from the Alexandria database"}, "ground_state": {"method": "r²SCAN", "program": "our DFT code", "energy_above_hull_meV_per_atom": 8, "magnetic_order": "ferromagnetic"}, "notes_on_the_results": {"notes": ["Within 1.5 eV of the Fermi level the density of states, per eV and atom and averaged over about 0.1 eV, is highest (3.06) at the lower end of that range. Within 1.5 eV of the Fermi level it is lowest (0.21) at +0.40 eV."]}, "run_times": {"this_property": ["Our DFT code, r²SCAN single point with density of states (4 atoms, 10×10×10 k-mesh, 19×19×19 k-mesh for the density of states, spin-polarised): 53 s on 4 vCPUs (AMD EPYC)."]}}